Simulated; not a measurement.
{"formula": "NbH", "space_group": "Cccm", "property": "surface energy and work function", "of": {"face": "(1 1 0)", "termination": "half a plane of Nb, with NbH2 at 1.42 Å beneath it as cut"}, "method": {"name": "r²SCAN on a slab", "program": "dft", "known_error": "In our r²SCAN tests, work functions were 0.2 eV too low on average and up to 0.7 (37 faces of 16 crystals), and five elements' mean surface energies within 21% of measurement; compounds' are untested."}, "notes": ["The surface stress is rough: in our test on one face of a metal, it went from 0.8 to 1.9 N/m with the mesh and the thickness.", "The cut leaves half of one plane on each side, and a face that ends in a whole plane can have very different values.", "The cut breaks 54.7 Nb–Nb (2.98 to 3.51 Å) and 13.7 Nb–H (1.93 Å) bonds per nm², for the two new faces together.", "The slab is bare and stoichiometric. A learned potential (PET-OMat) chose its cut and starting positions, from which r²SCAN relaxed it. A reconstruction may have been missed, and no other thickness was tried."], "values": {"surface_energy_J_per_m2": 2.35, "work_function_eV": 4.07, "tensile_surface_stress_averaged_over_directions_N_per_m": 1.7, "outer_atoms_move_out_from_slab_middle_A": {"Nb": -0.28}}, "structure": {"cell": {"a": 3.506, "b": 4.828, "c": 4.906}, "sites": [["Nb", "4e", 0.25, 0.25, 0], ["H", "4a", 0, 0, 0.25]], "relaxed_in": "r²SCAN", "starting_structure": "a calculated one from the Materials Cloud three-dimensional crystals database, as copied in the data set Massive Atomic Diversity", "slab": {"atoms": 48, "thickness_A": 17.0, "surface_cell": {"a": 2.98, "b": 9.81, "gamma": 90.0}}}, "ground_state": {"method": "r²SCAN", "program": "dft", "energy_above_hull_meV_per_atom": 0, "magnetic_order": "none"}, "notes_on_the_results": {"notes": ["Another cut of this face gives 2.26 J/m², as the mean of its two sides.", "Another cut of this face gives 2.25 J/m²."]}, "run_times": {"this_property": ["The learned potential PET-OMat, first guess at the structure, which DFT may not use (4 atoms): 7 s on 4 vCPUs (Intel Xeon).", "The learned potential PET-OMat, screening and relaxations of candidate slabs, 3 runs (at most 112 atoms): from 27 s (1 face) to 2.4 min (12 faces) on 16 vCPUs, summing to 4.2 min.", "r²SCAN relaxation in a fixed cell, 5 runs (cell with vacuum): from 17 s (12 atoms, 169 k-points, 5 steps) to 59 s (48 atoms, 52 k-points, 7 steps) on 16 vCPUs (AMD EPYC), summing to 3.0 min.", "r²SCAN single point, 6 runs: from 16 s (8 atoms, 2,622 k-points) to 51 s (48 atoms, 114 k-points, cell with vacuum) on 16 vCPUs (AMD EPYC), summing to 3.1 min.", "r²SCAN single point, 3 runs (4 atoms): from 20 s (5,054 k-points) to 53 s (5,130 k-points) on 4 vCPUs (AMD EPYC), summing to 1.8 min.", "Together these used 2.9 vCPU-hours.", "These runs were for 5 cuts of its faces together."]}}